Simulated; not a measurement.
{"formula": "MgZrIrAl", "space_group": "F-43m", "property": "band gap", "method": {"name": "HSE06, without phonons or spin–orbit coupling, but for the values that name the coupling", "program": "dft", "known_error": "In our tests on nine compounds of Pd, Pt or Ir without moments, none an oxide, fluoride or chloride, HSE06 missed the measured gap by 0.3 eV on average, either way."}, "notes": ["In our tests on eight semiconductors of Ru or Ir, HSE06's gaps were 0.3 eV wider than measured on average, and r²SCAN's were the nearer in six.", "The change that spin–orbit coupling makes to the gap is from HSE06 made self-consistent with it."], "structure": {"cell": {"a": 6.422}, "sites": [["Mg", "4a", 0, 0, 0], ["Zr", "4c", 0.25, 0.25, 0.25], ["Ir", "4b", 0.5, 0.5, 0.5], ["Al", "4d", 0.75, 0.75, 0.75]], "relaxed_in": "r²SCAN", "starting_structure": "a calculated one from the Open Quantum Materials Database"}, "values": {"band_gap_eV": 1.43, "gap_type": "indirect", "valence_top_at": "L", "conduction_bottom_at": "X", "least_direct_gap_eV": 1.98, "least_direct_gap_at": "L", "band_gap_with_spin_orbit_eV": 1.44, "least_direct_gap_with_spin_orbit_eV": 1.93}, "ground_state": {"method": "r²SCAN", "program": "dft", "energy_above_hull_meV_per_atom": 53, "band_gap_eV": 1.15, "band_gap_with_spin_orbit_eV": 1.15, "magnetic_order": "none"}, "run_times": {"this_property": ["HSE06 single point with band energies (4 atoms, 6×6×6 k-mesh, bands at 2 k-points): 15 s on 16 vCPUs (AMD EPYC).", "HSE06 single point (4 atoms, 4×4×4 k-mesh): 4 s on 16 vCPUs (AMD EPYC).", "HSE06+SOC single point (4 atoms, 4×4×4 k-mesh): 17 s on 16 vCPUs (AMD EPYC).", "Together these used 9.6 vCPU-minutes."]}}